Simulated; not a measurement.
{"step": "Zr(CH3CH(CH2)CH3)CpCl2* → Zr(CH3C(CH2)CH3)CpCl2* + H*", "abbreviations": {"CH3CH(CH2)CH3": "isobutyl, C4H9", "Cp": "cyclopentadienyl, C5H5"}, "face": "D0₂₃-ZrAl₃(110)", "about": "Part of a network of reactions for the thermal atomic layer deposition of ZrAl3 on itself. The slab was cut from the crystal at rev-vdW-DF2's lattice (a = 4.007, c = 17.296 Å), and is 8.6 Å thick, with its lowest 57% of atoms held and Al outermost. In rev-vdW-DF2 it had the lowest surface energy of 26 endings of 5 low-index faces that aren't polar, each in its smallest cell, at chemical potentials midway between those of the film's equilibria with its two neighbouring solids. In rev-vdW-DF2's tests of this slab with Cl, CO and an adatom, a finer k-mesh than the energies' moved an energy of adsorption by up to 0.03 eV (1.9%), a wider cell (where the site was the same) by 0.01 eV (0.7%), and more held layers by 0.05 eV (3.6%), where the percentages are of those energies' mean size. The film is taken to be this form of the crystal, though it may grow in another, or be amorphous.", "method": "Plane-wave PAW DFT in our DFT code. rev-vdW-DF2 made the structures and vibrations, from starts that learned potentials proposed, and r²SCAN+rVV10, optB88-vdW and RPBE are single points on those structures. optB88-vdW is close kin to rev-vdW-DF2, so their agreement shows little, and RPBE has no dispersion, so it binds large fragments too weakly. A star marks what is adsorbed. Each fragment is alone in its cell on a clean face, where a film that grows is crowded and rough. Energies are electronic, with no zero-point energy unless they say so. The slab is Al110Zr30, with its lowest 80 atoms held, in a cell of 2.45 nm² by 27.5 Å, with a dipole correction. Its k-mesh is 2×2 shifted for structures and 2×2 shifted for energies, which are extrapolated from a Gaussian smearing of 0.2 eV. Each energy had a search for lower electronic states. rev-vdW-DF2's also tested for a magnet, and the other methods have spin only where it found one. Wavenumbers are with the slab held still, so by the reduced mass the stretch of a bond to one of its atoms is too low, by up to about half where that atom is much the lighter. Reactants and products are each at their lowest found, and apart, from runs that aren't among those timed here. Atoms count as bonded within 1.22 times the sum of their covalent radii plus 0.1 Å, and hollows of different stacking aren't told apart.", "search": "The learned potential PET-MAD began 18 scans and 40 guesses with the bonds half made, and refined the lowest, which it also tried at 24 other places. Another learned potential climbed from 32 copies of the lowest tops. DFT tried 2 of the lowest paths, and a lower one may exist. Moves between sites and conformers are taken to be faster than the step. One calculator jumped between all these structures, which is the likely cause of any warning on its trajectory's energy.", "known_errors": ["Against 15 barriers of small molecules on Ru, Rh, Ir and NiAl, derived from measurements (three are those of functionals that match molecular beams, one of them RPBE), the mean absolute error was 0.41 eV (46% of the mean size) in rev-vdW-DF2, 0.50 (55%) in r²SCAN+rVV10, 0.35 (39%) in optB88-vdW and 0.16 (18%) in RPBE. On average rev-vdW-DF2 put the 7 from the gas 0.56 eV (77%) too low, the 5 splittings on the surface 0.29 eV (31%) too low and the 3 recombinations 0.28 eV (22%) too high. In rev-vdW-DF2, 29 differences between them of over 0.2 eV (0.87 on average) were 58% off, and 86% had the right sign. So rev-vdW-DF2 missed our pass mark (0.2 eV and 25%, with differences under 50% off and 85% right in sign). RPBE met it. Trends between faces are barely tested. No measured case had a halogen, a precursor or a large ligand, or was on Mo or a silicide.", "In all 26 whole reactions that were checked against tabulated enthalpies (of metal halides, carbonyls and RuO₄), all four methods put the way from the gaseous precursor to the film too far uphill, by a mean 1.6 to 1.9 eV a molecule (47% to 57% of the mean size). Their spread doesn't show this error, and how it's shared among the steps is unknown.", "A random 162 steps were searched again on PET-MAD alone, about three times as hard and from another seed. In rev-vdW-DF2 its top was over 0.1 eV lower (about 14% of a typical barrier) in 24, and that much higher in 11. Only 10 of the lower ones were converged saddles that lead to the products, and those were at most 0.5 eV lower.", "As a test of the program alone, VASP made r²SCAN+rVV10 single points on the same structures for 1099 steps of smaller fragments without spin. Its barriers differed from our DFT code's by a mean 0.004 eV (0.6% of their mean size), and by at most 0.03."], "outcome": "The top is a saddle that was converged on DFT's forces, with a negative curvature along its mode. DFT relaxations from its two sides gave the structures before and after it. Those could stop at 0.05 eV/Å, so either may be a shelf and no true minimum.", "top_above_the_reactants_eV": {"rev-vdW-DF2": 0.49, "r²SCAN+rVV10": 0.54, "optB88-vdW": 0.44, "RPBE": 0.44, "range": "0.10 eV, 21% of their mean size (0.10 eV without RPBE)"}, "reaction_energy_eV": {"rev-vdW-DF2": 0.2, "r²SCAN+rVV10": 0.2, "optB88-vdW": 0.21, "RPBE": 0.45, "range": "0.25 eV, 94% of their mean size (0.01 eV without RPBE)", "signs": "agree"}, "rates": {"about": "By transition-state theory, at kT/h over the highest in free energy of the top and the two sides, with no tunnelling, diffusion or count of equivalent paths. Where two fragments meet, a constant is per site, and is to be multiplied by both coverages. The adsorbate's atoms vibrate harmonically on a rigid slab, with imaginary modes and those under 50 cm⁻¹ raised to that, which understates the entropy of what is loosely bound.", "°C": [200, 300, 400], "forward": {"rev-vdW-DF2_zero_point_change_to_the_top_eV": -0.14, "rev-vdW-DF2_prefactor_over_the_top_at_300_°C_per_s": "4.8e+12", "log10_rate_constant_per_s": {"rev-vdW-DF2": [8.9, 9.6, 10.1], "r²SCAN+rVV10": [8.4, 9.2, 9.8], "optB88-vdW": [9.5, 10.1, 10.5], "RPBE": [9.4, 10.0, 10.4], "range": [1.1, 0.9, 0.7], "range_without_RPBE": [1.1, 0.9, 0.7]}}, "backward": {"rev-vdW-DF2_zero_point_change_to_the_top_eV": 0.05, "rev-vdW-DF2_prefactor_over_the_top_at_300_°C_per_s": "3.2e+13", "log10_rate_constant_per_s": {"rev-vdW-DF2": [9.8, 10.5, 11.0], "r²SCAN+rVV10": [9.3, 10.1, 10.7], "optB88-vdW": [10.5, 11.1, 11.5], "RPBE": [13.0, 13.1, 13.1], "range": [3.7, 3.0, 2.4], "range_without_RPBE": [1.2, 1.0, 0.8]}}}, "in_rev-vdW-DF2": {"apart": {"Zr(CH3CH(CH2)CH3)CpCl2*": "Zr to 4 Al and 1 Zr; C to 1 Al; Cl to 1 Al (×2)", "Zr(CH3C(CH2)CH3)CpCl2*": "Zr to 5 Al; C to 1 Al (×2); H to 1 Zr; Cl to 1 Al (×2)", "H*": "H to 2 Al"}, "along_the_path": {"before": {"eV_against_the_top_on_the_structures_mesh": -0.4, "parting_C5–H6_Å": 1.15, "bonded": "Zr to 2 Al and 1 Zr; Cl to 1 Al (×2)"}, "top": {"eV_against_the_top_on_the_structures_mesh": 0.0, "parting_C5–H6_Å": 1.71, "bonded": "Zr to 2 Al and 1 Zr; H to 1 Al; Cl to 1 Al (×2)"}, "after": {"eV_against_the_top_on_the_structures_mesh": -0.12, "parting_C5–H6_Å": 2.37, "bonded": "Zr to 2 Al and 1 Zr; H to 1 Al; Cl to 1 Al (×2)"}}, "at_the_top": {"bonds_to_the_slab_Å": {"Zr1–Al(s)": [3.31, 3.37], "Zr1–Zr(s)": [3.8], "H6–Al(s)": [1.88], "Cl25–Al(s)": [2.36], "Cl26–Al(s)": [2.41]}, "own_bonds_Å": {"Zr1–C2": 2.4, "Zr1–C5": 2.87, "C2–C5": 1.41, "Zr1–H6": 2.11, "C5–C7": 1.51, "C5–C11": 1.5, "Zr1–C15": 2.55, "Zr1–C17": 2.55, "C15–C17": 1.42, "Zr1–C19": 2.55, "C17–C19": 1.42, "Zr1–C21": 2.56, "C19–C21": 1.42, "Zr1–C23": 2.54, "C15–C23": 1.42, "C21–C23": 1.42, "Zr1–Cl25": 2.61, "Zr1–Cl26": 2.61}, "bader_charge_e": -0.93, "bader_charges_e": {"Zr1": 1.8, "C2": -0.26, "C5": -0.02, "C7": 0.02, "C11": 0.02, "C15": -0.12, "C17": -0.13, "C19": -0.17, "C21": -0.18, "C23": -0.13, "Cl25": -0.8, "Cl26": -0.8}, "work_function_eV": {"clean": 4.21, "with_it": 3.73}, "d_band_centre_of_the_bonded_atoms_when_clean_eV": 1.24, "largest_move_of_a_slab_atom_Å": 0.16, "wavenumbers_cm-1": "495i 40 40 48 70 78 97 111 115 137 148 158 167 183 195 209 220 222 239 249 267 289 294 393 401 425 585 588 594 666 780 797 814 822 824 829 834 862 881 910 922 953 1003 1008 1015 1019 1055 1060 1084 1129 1189 1246 1257 1327 1343 1356 1361 1367 1407 1412 1421 1424 1430 1439 1469 2879 2924 2954 2972 3008 3045 3052 3070 3090 3093 3145 3158 3168", "structure_Å": "Zr1 0.00 0.00 2.35; C2 1.51 0.05 4.22; H3 1.30 -0.89 4.73; H4 1.24 0.95 4.78; C5 2.66 0.11 3.40; H6 2.04 0.21 1.82; C7 3.46 1.39 3.32; H8 4.10 1.41 2.42; H9 4.13 1.42 4.20; H10 2.83 2.28 3.34; C11 3.49 -1.14 3.23; H12 2.91 -2.06 3.35; H13 3.99 -1.17 2.25; H14 4.29 -1.12 3.99; C15 -1.39 0.04 4.49; H16 -0.90 0.16 5.45; C17 -1.90 1.08 3.67; H18 -1.83 2.14 3.88; C19 -2.49 0.50 2.53; H20 -2.99 1.04 1.73; C21 -2.37 -0.91 2.65; H22 -2.82 -1.67 2.00; C23 -1.67 -1.19 3.85; H24 -1.42 -2.18 4.22; Cl25 0.42 2.58 2.39; Cl26 0.61 -2.53 2.19; Zr(s) 0.07 -0.11 -1.45; Al(s) -0.05 2.40 0.08; Al(s) 2.33 0.79 0.05; Al(s) 0.16 -2.77 -0.17"}}, "notes": ["Whatever has over nine atoms other than H is in a wider cell than the rest. Each energy is taken against its own cell's clean slab."], "run_times": ["a search for a fragment's poses with the learned potential PET-MAD (166 atoms): 1,837 s on 16 vCPUs (Intel Xeon).", "a search for a step's saddles with the learned potential PET-MAD (166 atoms): 3,227 s on 16 vCPUs (Intel Xeon).", "rev-vdW-DF2 search for a saddle and its ends in our DFT code, with the learned potential PET-MAD choosing the steps (166 atoms): 1,638 s on 16 vCPUs (AMD EPYC).", "rev-vdW-DF2 relaxation of a slab in our DFT code (140 atoms): 65 s on 16 vCPUs (AMD EPYC).", "rev-vdW-DF2 single point on a slab in our DFT code, with a search for lower electronic states, 3 runs (140 to 166 atoms): 54 to 376 s each on 16 vCPUs (AMD EPYC).", "r²SCAN+rVV10 single point on a slab in our DFT code, with a search for lower electronic states, 2 runs (140 to 166 atoms): 318 to 489 s each on 16 vCPUs (Intel Xeon).", "optB88-vdW single point on a slab in our DFT code, with a search for lower electronic states, 2 runs (140 to 166 atoms): 87 to 160 s each on 16 vCPUs (Intel Xeon).", "RPBE single point on a slab in our DFT code, with a search for lower electronic states, 2 runs (140 to 166 atoms): 33 to 105 s each on 16 vCPUs (AMD EPYC, Intel Xeon).", "searches for saddles and their ends with a learned potential, and not DFT (166 atoms): 10 s on one shared H100.", "rev-vdW-DF2 force constants of an adsorbate by finite differences in our DFT code, 5 runs (166 atoms): 1,123 to 2,559 s each on 16 vCPUs (AMD EPYC, Intel Xeon)."]}